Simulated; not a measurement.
{"formula": "EuZn2P2", "space_group": "P-3m1", "property": "sound speeds, the Debye temperature, and rough estimates of the thermal conductivity", "method": {"name": "Christoffel's equation for sound, starting from the crystal as relaxed in r²SCAN+D3", "program": "dft", "run_in": "r²SCAN+D3", "by_quantity": ["Debye temperature, longitudinal speed of sound, transverse speed of sound: r²SCAN+D3, from the elastic constants"], "in_general": "The elastic constants, from strained cells in the ground state's own method, give the speeds and the Debye temperature. Cahill's model gives the conductivity of a glass, and Slack's formula a rough one for the crystal, with no scattering calculated and the anharmonicity guessed from Poisson's ratio. In our test on 51 measured crystals, with r²SCAN's elastic constants, Slack's was typically off by a factor of 2.6, either way. The ground state's own program gives the stresses. Our own scripts fit the elastic constants to them, and apply the published formulas."}, "values": {"longitudinal_sound_speed_of_a_polycrystal_in_km/s": 4.85, "shear_sound_speed_of_a_polycrystal_in_km/s": 2.85, "Debye_mean_of_the_sound_speeds_in_km/s": 3.15, "highest_sound_speed_in_any_direction_in_km/s": 5.2, "lowest_sound_speed_in_any_direction_in_km/s": 2.52, "acoustic_impedance_of_a_polycrystal_in_MRayl": 28.8, "Debye_temperature_from_the_elastic_constants_in_K": 349, "least_lattice_thermal_conductivity_at_300_K_by_Cahill's_model_in_W/(m_K)": 0.75, "lattice_thermal_conductivity_at_300_K_by_Slack's_formula_in_W/(m_K)": null}, "structure": {"cell": {"a": 4.033, "c": 6.833}, "sites": [["Eu", "1a", 0, 0, 0], ["Zn", "2d", "1/3", "2/3", 0.3663], ["P", "2d", "1/3", "2/3", 0.7314]], "relaxed_in": "r²SCAN+D3", "starting_structure": "a calculated one from the Materials Project"}, "notes_on_the_results": {"notes": ["Sound, from the elastic constants by the DFT code's r²SCAN+D3: in a polycrystal 4.85 km/s lengthwise and 2.85 in shear, from a bulk modulus of 75.3 GPa, a shear modulus of 48.4 GPa and a density of 5.94 g/cm³. Its acoustic impedance is 28.8 MRayl.", "The three waves' speeds in km/s are 5.10, 3.25 and 2.52 along a; 4.64, 2.69 and 2.69 along c. Over all directions they range from 2.52 to 5.20.", "Debye temperature: 349 K, from a mean speed of 3.15 km/s, which is over the single crystal's directions and weights the slowest waves most.", "Cahill's model gives 0.75 W/(m K) at 300 K for the conductivity that its lattice would have as a glass, which is roughly the least that it could have.", "In r²SCAN+D3 it is a metal, whose electrons carry and scatter heat, so Slack's estimate is left out."]}, "run_times": {"this_calculation": ["r²SCAN+D3 relaxation in a fixed cell for the elastic constants, 5 runs (5 atoms, 2,890 k-points, spin-polarised): from 41 s (2 steps) to 4.8 min (4 steps) on 16 vCPUs (AMD EPYC), summing to 14 min."]}}